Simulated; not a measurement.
{"formula": "Sc3TiCu4", "space_group": "P4/mmm", "property": "altermagnetism and spin splitting", "method": {"name": "r²SCAN", "program": "dft", "known_error": "Its classing of a given order agreed with a second analysis for all 137 antiferromagnets in our tests, so it is as sure as the calculated order and structure."}, "notes": ["The remaining notes are on the crystal's structure and ground state.", "r²SCAN can give a metal moments that are too large, or that the real one lacks, and can choose the wrong order."], "structure": {"cell": {"a": 3.19, "c": 12.793}, "sites": [["Sc", "1a", 0, 0, 0], ["Sc", "2g", 0, 0, 0.2572], ["Ti", "1b", 0, 0, 0.5], ["Cu", "2h", 0.5, 0.5, 0.1273], ["Cu", "2h", 0.5, 0.5, 0.3896]], "relaxed_in": "r²SCAN", "starting_structure": "a calculated one from the Alexandria database"}, "values": {"is_altermagnet": false, "largest_spin_moment_within_a_sphere_μB": 0.68}, "ground_state": {"method": "r²SCAN", "program": "dft", "energy_above_hull_meV_per_atom": 29, "magnetic_order": "antiferromagnetic"}, "notes_on_the_results": {"notes": ["In the calculated order, spins are parallel out to 12.76 Å, and opposed in all of the Ti–Ti pairs at 12.79 Å and in none at 13.15 Å. The real crystal's pattern can be another.", "It isn't an altermagnet, since a translation takes one spin's atoms to the other's, which makes the two spins' bands the same at every k-point. None of the orders that were searched is one."]}}